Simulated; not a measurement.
{"formula": "BaYZn3GaO7", "space_group": "P6_3mc", "property": "elastic stiffness", "method": {"name": "r²SCAN, from the stresses under strains of about 1% with the atoms relaxed, at 0 K", "program": "dft", "known_error": "In our tests of r²SCAN on semiconductors and insulators without moments, the bulk modulus was typically 6% from the measured one (167 crystals), and the shear modulus 4%, mostly too high (57)."}, "notes": ["The constants are the independent ones, in Voigt's notation, with x along a and y in the plane of a and b.", "The first three moduli are a polycrystal's, as Hill's means of Reuss's and Voigt's bounds, and they give the sound speeds and the Debye temperature. The hydrostatic bulk modulus is a single crystal's, in the limit of zero pressure. The minimum conductivity is Cahill's estimate of what vibrations alone would carry in the same solid fully disordered, at high temperature, and isn't the crystal's.", "An elastically stable crystal can still have unstable vibrations.", "The remaining notes are on the crystal's structure and ground state.", "The gap in r²SCAN is typically 20 to 30% too narrow, by our tests."], "values": {"bulk_modulus_GPa": 129, "shear_modulus_GPa": 45.4, "young_modulus_GPa": 122, "poisson_ratio": 0.34, "elastically_stable": true, "elastic_constants_GPa": {"C11": 205, "C12": 110, "C13": 90.2, "C33": 178, "C44": 40.8}, "density_g_per_cm3": 5.6, "hydrostatic_bulk_modulus_GPa": 128, "bulk_modulus_bounds_GPa": [128, 130], "shear_modulus_bounds_GPa": [45.1, 45.6], "universal_anisotropy_index": 0.07, "bulk_over_shear_modulus": 2.84, "young_moduli_along_x_y_z_GPa": [133, 133, 126], "linear_compressibilities_along_x_y_z_per_TPa": [2.21, 2.21, 3.38], "longitudinal_sound_speed_km_per_s": 5.82, "transverse_sound_speed_km_per_s": 2.85, "mean_sound_speed_km_per_s": 3.2, "debye_temperature_K": 397, "minimum_lattice_thermal_conductivity_W_per_m_K": 1.1}, "structure": {"cell": {"a": 6.336, "c": 10.304}, "sites": [["Ba", "2b", "1/3", "2/3", 0], ["Y", "2b", "1/3", "2/3", 0.3488], ["Zn", "6c", 0.1708, 0.8292, 0.6643], ["Ga", "2a", 0, 0, 0.4137], ["O", "2a", 0, 0, 0.2326], ["O", "6c", 0.1588, 0.8412, 0.4719], ["O", "6c", 0.4929, 0.5071, 0.2144]], "relaxed_in": "r²SCAN", "starting_structure": "a calculated one from the Materials Project"}, "ground_state": {"method": "r²SCAN", "program": "dft", "energy_above_hull_meV_per_atom": 0, "magnetic_order": "none"}, "run_times": {"this_property": ["r²SCAN relaxation in a fixed cell for the elastic constants, 5 runs (26 atoms, 75 k-points): from 11 s (2 steps) to 76 s (6 steps) on 16 vCPUs (AMD EPYC), summing to 3.7 min."]}}